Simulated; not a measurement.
{"formula": "Ni2Cu3Al3", "space_group": "P-62m", "property": "optical response and colour of a metal", "method": {"name": "r²SCAN", "program": "dft", "known_error": "In our tests on 21 metals, its reflectance near 633 nm missed the measured one by 4 percentage points in the median, but by 19 to 28 in copper, TiN and AuAl₂, and in an earlier test by 38 in VN."}, "notes": ["The spectrum is that of independent particles, without local fields or spin–orbit coupling. The free electrons' damping isn't calculated, but taken as 0.1 eV. The transitions between bands are smeared by 0.1 eV, and their lifetimes, which would smooth peaks and dips, are left out.", "A reflectance is a flat surface's at normal incidence, and the colour is that of its mirror reflection in daylight. They and ε are means over polarisations. The film is free-standing and has that mean ε, and the sunlight is AM1.5G. The sphere is far smaller than the wavelength, and a value for a range is a mean over photon energy.", "r²SCAN puts the filled d bands of Cu too high, so any transitions from them begin too low, in a true metal by some tenths of an eV.", "The lowest plasmon is taken as the first energy at which ε₁ rises through zero with an ε₂ under 2, or under 5 if that zero is sharp. The strongest peak of energy loss can lie far higher. Over 8 eV ε₁ often grazes zero, so the plasmon can be many eV wide, and another zero could have counted. Its energy hasn't been tested against measurement."], "values": {"unscreened_plasma_energy_of_free_electrons_eV": 5.74, "least_unscreened_plasma_energy_over_polarisations_eV": 5.67, "polarisation_of_plasmon_and_onset": "none, as they are those of the mean ε", "lowest_plasmon_eV": 16.91, "interband_onset_eV": null, "reflectance_percent": {"450 nm": 57, "550 nm": 58, "633 nm": 62, "650 nm": 61}, "permittivity_at_633_nm": {"ε1": -6.3, "ε2": 24}, "interband_ε2": {"0.5 eV": 32, "0.75 eV": 20, "1 eV": 25, "1.25 eV": 21, "1.5 eV": 26, "2 eV": 22, "3 eV": 14, "5 eV": 7.9}, "plasmonic_quality_−ε1/ε2_at_633_nm": 0.27, "colour_CIELAB": {"L*": 81, "a*": 1, "b*": 2, "C*": 3}, "sunlight_absorbed_by_an_opaque_piece_percent": 37, "daylight_through_a_10_nm_film_percent": 22, "width_of_hyperbolic_range_eV": 0.0, "absorption_of_a_small_sphere_in_water_um2_per_um3": {"400 to 700 nm": 15, "700 to 1350 nm": 5.4}, "mean_interband_ε2_from_800_to_2500_nm": 23}, "structure": {"cell": {"a": 6.512, "c": 2.682}, "sites": [["Ni", "2c", "1/3", "2/3", 0], ["Cu", "3f", 0.2274, 0, 0], ["Al", "3g", 0.5996, 0, 0.5]], "relaxed_in": "r²SCAN", "starting_structure": "a calculated one from the Alexandria database"}, "ground_state": {"method": "r²SCAN", "program": "dft", "energy_above_hull_meV_per_atom": 83, "magnetic_order": "none"}, "notes_on_the_results": {"notes": ["The free electrons' plasma energy is 5.74 eV (5.7 across c and 5.9 along c). The mean ε₁ first rises through zero at 1.33 eV, but with an ε₂ of 24 that is too damped to count as a plasmon. The lowest zero that is sharp, or has little loss, is the plasmon at 16.91 eV.", "Up to 8 eV, the mean ε₂ of the transitions between bands has a local peak of 29 at 1.7 eV. It is already over 1 at 0.3 eV, the lowest energy that is looked at, so no onset is given. A clear window, in which it stays under 1 just above the plasmon, is looked for only where the plasmon lies under 5 eV.", "At 633 nm, by axis, ε is −0.56 + 23i across c and −18 + 25i along c. Depending on the polarisation, it reflects 56% across c and 72% along c, a contrast of 16 points.", "The absorption of a small sphere of it in water has no strong, clear peak between 0.5 and 5 eV, but rises to 67 μm² per μm³ by 5 eV. The sphere's plasmon needs ε₁ near −3.5 and a small ε₂.", "From 1.00 eV to 1.63 eV, ε₁ is negative for one polarisation and positive for another, and that is the widest of several such stretches. But to count as hyperbolic it has to be larger in size than ε₂ in both, and no such range is 0.05 eV wide. Within that stretch it comes nearest at 1.24 eV, where ε is −10 + 21i across c and 11 + 28i along c."]}, "run_times": {"this_property": ["r²SCAN single point with independent-particle optics (8 atoms, 784 k-points, 94 bands, k·p interpolation between the k-points): 98 s on 4 vCPUs (Intel Xeon)."]}}